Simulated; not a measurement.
{"formula": "Ni3S2", "space_group": "P1", "property": "relaxed structure and ground state", "method": {"name": "PBE+U (U = 6.2 eV on Ni)", "program": "dft", "in_general": "The crystal is relaxed with density functional theory in a plane-wave PAW code, using PBE+U, with spin. That is PBE, a GGA functional, with Dudarev's U of 2.4 eV on V, 2.8 eV on Cr, 3.9 eV on Mn, 3.5 eV on Fe, 3.32 eV on Co, 6.2 eV on Ni, 4.38 eV on Mo and 6.2 eV on W. DFT starts from a learned potential's guess (PET-MAD or PET-OMat) where that lies near the starting structure, and from the starting structure too where the guess goes far. A few collinear magnetic orders are tried wherever a moment survives, and the relaxation keeps the starting symmetry unless such an order, or an order of the orbitals, lowers it. All this is at 0 K, for perfectly ordered crystals, without zero-point energy, spin–orbit coupling or long-range dispersion forces. Each U acts on the metal's d orbitals, made orthogonal to its neighbours' orbitals. The values are those that Wang et al. use (2021, Sci. Rep. 11, 15496), but we refitted V's, Cr's and Fe's to measured enthalpies, since theirs act on other orbitals and are too strong on these. With a U the d electrons can settle in several states, so the DFT code searches for the lowest within the cell. Where its orbitals have less symmetry than the crystal, the atoms are free to follow.", "caveats": ["The U was chosen for oxides and halides, and favours moments. In our tests of r²SCAN+U the alloy FeAl, which has no magnetic order, got 2.7 μB on Fe."]}, "notes": ["The U was chosen for oxides and halides, and favours moments. In our tests of r²SCAN+U the alloy FeAl, which has no magnetic order, got 2.7 μB on Fe."], "structure": {"cell": {"a": 4.219, "b": 4.26, "c": 4.499, "alpha": 87.67, "beta": 87.97, "gamma": 88.53}, "sites": [["Ni", "1a", 0, 0, 0], ["Ni", "1a", 0.2436, 0.4725, 0.266], ["Ni", "1a", 0.5312, 0.7567, 0.732], ["S", "1a", 0.0292, 0.5004, 0.7623], ["S", "1a", 0.4998, 0.9773, 0.2399]], "relaxed_in": "PBE+U (U = 6.2 eV on Ni)", "starting_structure": "a measured one from the Crystallography Open Database", "before_relaxation": {"space_group": "R32", "cell": {"a": 5.746, "c": 7.135}, "sites": [["Ni", "9d", 0.747, 0, 0], ["S", "6c", 0, 0, 0.245]]}}, "values": {"volume_Å3_per_atom": 16.14, "density_g_per_cm3": 4.94, "band_gap_eV": 0.0, "magnetic_order": "ferrimagnetic", "net_spin_moment_μB_per_formula_unit": 1.09, "largest_atomic_spin_moment_μB": 1.03}, "measured": ["Measured at an unlisted temperature, in space group R32: a = 5.746 Å and c = 7.135 Å (Fleet, American Mineralogist 62, 341, 1977; COD 9000564). The relaxed volume is 18.7% larger. The relaxed crystal is less symmetric than the measured one: its cell's shape differs by strains of up to 4.7%, and its atoms are displaced by up to 0.11 Å."], "notes_on_the_results": {"notes": ["Relaxed Ni₃S₂: space group P1, which is within 0.1 Å of space group C2, 5 atoms in the primitive cell, 16.14 Å³ per atom, 4.94 g/cm³", "The crystal began in space group R32 with 5 atoms in the primitive cell, and lost some of that symmetry.", "Neighbours: Ni1 has 4 S at 2.34 to 2.42 Å and 4 Ni at 2.61 to 2.71 Å [NiS₄ tetrahedron, angles 100 to 127°]. Ni2 has 4 S at 2.35 to 2.47 Å and 4 Ni at 2.63 to 2.89 Å. Ni3 has 4 S at 2.35 to 2.50 Å and 4 Ni at 2.61 to 2.89 Å. S1 has 6 Ni at 2.35 to 2.47 Å. S2 has 6 Ni at 2.34 to 2.50 Å.", "Formation energy: not given, since in PBE+U it is measured from an energy of Ni fitted to oxides and halides, which may not hold here. In our tests in r²SCAN+U such fitted energies put FeS₂, MoS₂, VN, WC and NiAl 0.3 to 0.6 eV per atom above their measured enthalpies.", "Energy above competing phases: not given, for the same reason.", "Magnetism: ferrimagnetic, with a net moment of 1.09 μB per formula unit (μ₀M = 0.158 T). Spins are parallel out to 2.61 Å, and opposed in all of the Ni1–Ni2 pairs at 2.63 Å and in all at 2.70 Å. The moments within atomic spheres, whose radii are about 0.4 of each atom's shortest bond and so grow with it, are Ni3 1.03, Ni1 0.96, Ni2 −0.98, S1 0.03 μB.", "This is the lowest state found from 16 collinear starts. On the structure relaxed from parallel spins, rougher runs with fewer k-points give the states these energies in meV per Ni, by the share of pairs that are opposed: this order (half of Ni–Ni at 2.63 Å, half at 2.70 Å, all at 2.81 Å and none of bridged Ni–Ni at 4.61 Å), −22; all of Ni–Ni at 2.63 Å, all at 2.70 Å, all at 2.81 Å and all of bridged Ni–Ni at 4.61 Å, −12.1; none of Ni–Ni at 2.63 Å, all at 2.70 Å, all at 2.81 Å and all of bridged Ni–Ni at 4.61 Å, −11.6; parallel, 0. With each relaxed and with the full k-points, this state lies 26 meV per Ni below parallel spins. The list leaves out further states, from −9.2 up.", "Occupations of the d shells' natural orbitals, out of 1 for each spin, with U = 6.2 eV on Ni: Ni3, majority 0.99 × 2, 0.98 × 2, 0.97 and minority 0.98 × 3, 0.84, 0.08; Ni1, majority 0.99 × 2, 0.98 × 2, 0.94 and minority 0.98 × 2, 0.95, 0.88, 0.11; Ni2, majority 0.99 × 2, 0.98 × 2, 0.96 and minority 0.98 × 2, 0.97, 0.87, 0.10.", "These electrons may settle in several states, and this is the lowest that a search found in this cell. Their orbitals have less symmetry than the starting structure, and the atoms were free to follow. A run that starts from free atoms' orbitals, with high parallel spins, ends instead in another metallic state. Before any relaxation, that lies 54 meV per atom above the lowest state that a search of the orbitals finds.", "Band gap (PBE+U): none, so it is a metal. The density of states at the Fermi level, averaged over about 0.1 eV, is 0.43 per eV per atom. Its spin polarisation is 20%, in favour of the majority spin."], "on_the_method": {"caveats": ["Formation energy: not given, since in PBE+U it is measured from an energy of Ni fitted to oxides and halides, which may not hold here. In our tests in r²SCAN+U such fitted energies put FeS₂, MoS₂, VN, WC and NiAl 0.3 to 0.6 eV per atom above their measured enthalpies.", "Its ground state is ferrimagnetic by opposed spins, unequal in size or number, on sites that are all alike in the starting structure."]}}, "run_times": {"this_calculation": ["The learned potential PET-OMat, first guess at the structure, which DFT may not use (5 atoms): 16 s on 4 vCPUs (Intel Xeon).", "PBE+U single point, 27 runs: from 5 s (5 atoms, 128 k-points, spin-polarised) to 1.9 min (10 atoms, 250 k-points, spin-polarised, light settings) on 4 vCPUs (AMD EPYC), summing to 18 min.", "PBE+U single point (10 atoms, 200 k-points, spin-polarised, light settings): 27 s on 16 vCPUs (AMD EPYC).", "PBE+U search for the lowest filling of the orbitals, 4 runs (5 atoms, spin-polarised, light settings): from 6 s (36 k-points) to 53 s (32 k-points) on 4 vCPUs (AMD EPYC), summing to 2.2 min.", "PBE+U relaxation (5 atoms, 9×9×9 k-mesh, spin-polarised, 12 steps): 8.6 min on 4 vCPUs (AMD EPYC).", "PBE+U relaxation, 5 runs (5 atoms, spin-polarised): from 1.9 min (500 k-points, 11 steps) to 12 min (490 k-points, 11 steps) on 16 vCPUs, summing to 36 min.", "PBE+U single point with band energies, 2 runs (5 atoms, 1,134 k-points, bands at 642 k-points, spin-polarised): 44 to 56 s each on 16 vCPUs (AMD EPYC).", "Together these used 12 vCPU-hours."]}}